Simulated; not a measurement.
{"formula": "Ag7Zn5", "space_group": "C2/m", "property": "electric field gradients and quadrupole couplings", "method": {"name": "r²SCAN", "program": "dft", "known_error": "In our tests on 74 crystals, 83 quadrupole couplings of various elements lay typically 10% from the measured ones, and within 25% four times in five, though small ones can be far off."}, "caution": "Some of these results are doubtful; see the notes after them.", "values": {"sites": null}, "structure": {"cell": {"a": 13.953, "b": 2.953, "c": 10.933, "beta": 122.2}, "sites": [["Ag", "2a", 0, 0, 0], ["Ag", "4i", 0.1035, 0, 0.747], ["Ag", "4i", 0.1755, 0, 0.5319], ["Ag", "4i", 0.4227, 0, 0.7346], ["Zn", "2d", 0, 0.5, 0.5], ["Zn", "4i", 0.221, 0, 0.2203], ["Zn", "4i", 0.3371, 0, 0.0134]], "relaxed_in": "r²SCAN", "starting_structure": "a calculated one from the Alexandria database"}, "ground_state": {"method": "r²SCAN", "program": "dft", "energy_above_hull_meV_per_atom": 21, "magnetic_order": "none"}, "notes_on_the_results": {"notes": ["The gradients are for atoms at rest. Vzz is the tensor's principal value of largest size, in 10²¹ V/m², and η its asymmetry. C_Q is the size of eQVzz/h, for ⁶⁷Zn, which has spin 5/2 and Q = +122 mb (Stone, IAEA, INDC(NDS)-0833, 2021). A site's number counts its element's sites in the structure's order. None is given as a value, since a gradient at Zn didn't settle.", "At Zn1, Vzz = +0.71 at 37° to its shortest bond (to Ag) and η = 0.92, so ⁶⁷Zn has C_Q = 2.09 MHz and its highest NQR line at 0.559 MHz. A coarser mesh of k-points changes it by 17%.", "At Zn2, Vzz = −1.07 towards a neighbouring Ag and η = 0.27, so ⁶⁷Zn has C_Q = 3.15 MHz and its highest NQR line at 0.931 MHz. A coarser mesh of k-points changes it by 10%.", "The gradient at Zn3 didn't settle, since its Vzz of about −0.70 changes by 0.26 on a coarser mesh of k-points.", "Vzz at other sites: Ag1 −2.64, Ag2 −1.67, Ag3 −0.70, Ag4 +1.10 (with η = 0.91, so of unsure sign).", "At another element's site that isn't called unsure, a coarser mesh of k-points may change the gradient by up to a quarter, or by 0.04 × 10²¹ V/m² where it is small."]}, "run_times": {"this_property": ["r²SCAN single point with electric field gradients, 2 runs (12 atoms): 17 s (500 k-points) and 30 s (1,152 k-points) on 16 vCPUs (AMD EPYC)."]}}